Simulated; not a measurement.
{"formula": "Ba2AuSb2", "space_group": "C2/m", "property": "plasma frequency and Fermi velocity", "method": {"name": "r²SCAN+rVV10", "program": "The DFT code and BoltzTraP2 26.3.1", "known_error": "In our tests on 28 metals, its plasma frequencies missed the measured ones by 13% in the median and were mostly too high, most of all in the magnets Fe and FeSn, at 1.7 and 2.6 times the measured."}, "notes": ["BoltzTraP2 interpolated the bands from 1412 irreducible k-points. The sums over the Fermi surface are at 300 K, without spin–orbit coupling. The plasma frequency is Drude's, unscreened. All electrons are taken to have one mean free path λ, which isn't calculated. Correlations that make electrons heavier are left out."], "caution": "Some of these results are doubtful; see the notes after them.", "structure": {"cell": {"a": 12.523, "b": 4.759, "c": 12.289, "beta": 111.08}, "sites": [["Ba", "4i", 0.0771, 0, 0.4012], ["Ba", "4i", 0.308, 0, 0.8537], ["Au", "4i", 0.4236, 0, 0.1838], ["Sb", "4i", 0.0544, 0, 0.9151], ["Sb", "4i", 0.3392, 0, 0.3603]], "relaxed_in": "r²SCAN+rVV10", "starting_structure": "a calculated one from the Alexandria database"}, "values": {"plasma_frequency_eV": 0.84, "rms_fermi_velocity_1e5_m_per_s": 4.28, "resistivity_times_mean_free_path_1e-16_ohm_m2": 330, "lowest_plasma_frequency_eV": 0.4, "highest_plasma_frequency_eV": 1.2, "resistivity_times_mean_free_path_along_best_axis_1e-16_ohm_m2": 178, "resistivity_times_mean_free_path_along_worst_axis_1e-16_ohm_m2": null}, "ground_state": {"method": "r²SCAN+rVV10", "program": "dft", "energy_above_hull_meV_per_atom": 52, "magnetic_order": "none"}, "notes_on_the_results": {"notes": ["The plasma frequency is 1.20 eV along b, 0.70 at 18° from c and 0.40 at 18° from the normal to the bc plane, with a root mean square of 0.84. On their own k-mesh, these sums have 0.050 states per eV and atom at the Fermi level.", "The resistivity times λ is 178 × 10⁻¹⁶ Ω m² along b, 376 at 15° from [10−1] and 1200 at 14° from [101], with a harmonic mean of 330. A product of over 999 isn't given as a value, since it is only rough, and the k-mesh's noise can make it far too low.", "In this method it has few carriers, whose number rests on a slight overlap of the bands, so these figures are only rough."]}, "run_times": {"this_property": ["r²SCAN+rVV10 single point with band energies, 7 runs (10 atoms, 128 k-points): from 14 s (bands at 69 k-points) to 68 s (bands at 1,412 k-points) on 16 vCPUs (AMD EPYC), summing to 3.5 min.", "BoltzTraP2, band interpolation and Boltzmann transport, 4 runs (10 atoms, 3 bands): from 3 s (69 irreducible k-points) to 11 s (1,412 irreducible k-points) on 4 vCPUs (Intel Xeon), summing to 21 s.", "Together these used 58 vCPU-minutes."]}}